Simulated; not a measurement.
{"formula": "KMnNpTe3", "space_group": "P2_1/m", "property": "refractive index and optical absorption", "method": {"name": "r²SCAN+rVV10 by independent particles, moved to HSE06's gap, without excitons, local fields, phonons or spin–orbit coupling", "program": "dft", "known_error": "We have no test on magnets, and in our tests on 54 other crystals with direct gaps over 1.2 eV, it missed the refractive index measured below the gap by 3% on average."}, "notes": ["Spin–orbit coupling, which is left out, splits a partly filled f shell, and may change the gap and this spectrum markedly.", "The onsets share the error of HSE06's gap. We have no test on such magnets, and in our tests on four magnetic dioxides of actinides HSE06 missed the measured gap by 0.3 eV on average.", "The remaining notes are on the crystal's structure and ground state.", "A partly filled 5f shell has several states in r²SCAN, and a calculation can end in one that is up to 0.1 eV per atom above the lowest, with another gap and another ranking of the magnetic orders.", "The ground state's moments on neptunium are the spins alone, without the orbital moments that spin–orbit coupling brings. The real moments on neptunium, and their order, may be quite different, or they may vanish.", "With moments on an open 5f shell, the gap in r²SCAN+rVV10 was typically one to two thirds of HSE06's in our tests, both without spin–orbit coupling, which may narrow them.", "r²SCAN+rVV10 can choose the wrong magnetic order, or give one to a crystal that really has none."], "caution": "Some of these results are doubtful; see the notes after them.", "structure": {"cell": {"a": 9.576, "b": 4.49, "c": 10.215, "beta": 105.27}, "sites": [["K", "2e", 0.1988, 0.25, 0.2345], ["Mn", "2e", 0.0791, 0.25, 0.5987], ["Np", "2e", 0.6722, 0.25, 0.1434], ["Te", "2e", 0.1001, 0.25, 0.8655], ["Te", "2e", 0.5458, 0.25, 0.8286], ["Te", "2e", 0.7904, 0.25, 0.4729]], "relaxed_in": "r²SCAN+rVV10", "starting_structure": "a calculated one from the Alexandria database"}, "values": {"refractive_index_at_long_wavelengths": 2.56, "electronic_permittivity": 6.53, "refractive_index_at_589_nm": 3.11, "refractive_index_at_589_nm_by_polarisation": {"at 34° from a": 2.5, "along b": 3.3, "at 49° from c": 3.69}, "birefringence_at_long_wavelengths": 0.366, "birefringence_at_589_nm": 1.192, "abbe_number": null, "onset_of_direct_absorption_at_1_per_μm_eV": 1.96, "onset_above_band_gap_eV": 0.23, "onset_of_direct_absorption_at_10_per_μm_eV": 2.04, "direct_absorption_at_589_nm_per_μm": 14, "efficiency_of_an_ideal_solar_cell_0.5_μm_thick_by_direct_absorption_percent": 20.6}, "ground_state": {"method": "r²SCAN+rVV10", "program": "dft", "energy_above_hull_meV_per_atom": 0, "magnetic_order": "antiferromagnetic"}, "notes_on_the_results": {"notes": ["Every transition is moved up by 0.90 eV, which makes the least direct gap 1.79 eV, as in HSE06. The band gap in HSE06 is 1.73 eV, and without phonons nothing is absorbed between the two.", "The transition across r²SCAN+rVV10's least direct gap is forbidden or nearly so: its Kane energy 2|p|²/m is under 0.01 eV. The first transition at that point whose mean Kane energy is 1 eV or more lies 0.19 eV higher.", "Some polarisation reaches 1 per μm at 1.95 eV, and at 2.48 eV all of them do, a spread of 0.53 eV. The first polarisation lies along b and the last at 32° from c, 90° apart.", "Up to 9 eV, the mean ε₂, smoothed by 0.1 eV, has peaks of 6.2 at 2.3 eV, 6.7 at 4.6 eV and 7.8 at 7.3 eV.", "Light of 589 nm lies above the direct gap, so the index there is the real part of a complex one, which we haven't tested and which can change fast with the wavelength. The mean index doesn't rise from 656 nm to 486, where it is 3.07 and 2.29, so it has no Abbe number.", "Sunlight (AM1.5G) offers 21.6 mA/cm² above the band gap of 1.73 eV, of which a film 500 nm thick on a mirror, with no reflection at its front, absorbs 15.8 by direct transitions. With only the radiative loss of a perfect absorber with that gap, a film's efficiency would be 20.6%. That is as uncertain as the absorption near the edge.", "The shift exceeds the gap that it corrects, so the strength of the absorption near the edge is uncertain. Where that absorption is strong, the index is uncertain too, even at long wavelengths. In a magnet one shift for all transitions is crude, and those within an ion's own shell, which colour many such crystals, are missing. With Np, spin–orbit coupling could lower the edge by anything from almost nothing to about 1.2 eV, and no value from this spectrum is corrected for that. If p, d or f levels of Np and Te form a band edge, spin–orbit coupling mixes them, which can brighten a weak or forbidden transition, though not one that parity forbids, and can shrink the spread between polarisations. r²SCAN+rVV10 misplaces the f levels of Np, so the transitions from or to them are unreliable."]}, "run_times": {"this_property": ["HSE06 single point with band energies, 2 runs (24 atoms, 15 k-points, bands at 7 k-points, spin-polarised): 49 to 61 min each on 32 vCPUs (Intel Xeon).", "PBEsol+U single point (24 atoms, 6 k-points, spin-polarised): 7.5 min on 4 vCPUs (Intel Xeon).", "PBEsol+U search for the lowest filling of the orbitals, with its SCF unconverged (24 atoms, 6 k-points, spin-polarised, light settings): 8.1 min on 4 vCPUs (Intel Xeon).", "r²SCAN+rVV10 single point with independent-particle optics, 2 runs (24 atoms, 40 k-points, spin-polarised): 22 min (1 k-point for the optics, 108 empty bands) and 49 min (212 empty bands, k·p interpolation between the k-points) on 16 vCPUs.", "Together these used 78 vCPU-hours."]}}